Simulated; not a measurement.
{"formula": "Ca2Au3ZnSi4", "space_group": "P-4m2", "property": "relaxed structure and formation energy", "method": {"name": "r²SCAN", "program": "our DFT code", "known_error": "On alloys and other crystals with few anions or none in our tests, it missed measured formation enthalpies by 0.05 eV per atom and volumes by 1.5% on average. Its competing phases and elements may have used any of our builds. Put on one zero, their energies agreed within 0.13 meV per atom in nine of ten, but about one magnetic run in fifty ended in another state."}, "notes": ["A learned potential took the relaxation's first steps, and DFT finished it. No distortion of lower symmetry was looked for, except any that an order of spins or orbitals brings, so the crystal may be unstable against one.", "The values with spin–orbit coupling rest on a further run, with no atom moved. All the others leave it out. In our tests on six compounds, our DFT code and VASP differed by 0.01 eV per atom on average in the coupling's effect on the formation energy.", "The hull is built from a list of measured and predicted phases of these elements, in the same method. Most of those were relaxed by a learned potential and then loosely by DFT, which in a few left the potential's cell as it was.", "In our tests the cohesive energies of 22 transition metals missed by 0.4 eV per atom on average, and a compound carries its elements' errors in proportion.", "The states at the Fermi level are averaged over about 0.1 eV.", "A label such as Au1 counts that element's sites, in the structure's order.", "The formation energy is relative to fcc Ca, fcc Au, hcp Zn and diamond Si.", "Our list of phases has no other structure of this formula, so none was compared."], "values": {"formation_energy_eV_per_atom": -0.458, "energy_above_hull_meV_per_atom": 36, "cohesive_energy_eV_per_atom": 3.92, "band_gap_eV": 0.0, "states_at_fermi_level_per_eV_per_atom": 0.26, "unenhanced_sommerfeld_coefficient_mJ_per_K2_per_mol_of_atoms": 0.6, "density_g_per_cm3": 7.6, "volume_Å3_per_atom": 18.54, "magnetic_order": "none", "formation_energy_with_spin_orbit_eV_per_atom": -0.487, "band_gap_with_spin_orbit_eV": 0.0, "states_at_fermi_level_with_spin_orbit_per_eV_per_atom": 0.26, "dimensions_of_bonding": 3, "is_polar": false, "nearest_neighbours_Å": {"Au–Si": 2.44, "Zn–Si": 2.55, "Ca–Si": 3.14}, "neighbours": {"Ca": "8 Si (4 at 3.14 and 4 at 3.47 Å), 6 Au (4 at 3.20 and 2 at 3.35 Å) and 2 Zn at 3.35 Å [1 more Si at 4.12 Å]", "Au1": "4 Si at 2.55 Å, 4 Zn at 2.92 Å and 4 Ca at 3.35 Å", "Au2": "5 Si (1 at 2.44 and 4 at 2.55 Å) and 4 Ca at 3.20 Å", "Zn": "4 Si at 2.55 Å, 4 Au at 2.92 Å and 4 Ca at 3.35 Å", "Si1 and Si2": "4 Au at 2.55 Å, 4 Si at 2.92 Å and 4 Ca at 3.47 Å [distorted cuboctahedron]", "Si3": "3 Au (1 at 2.44 and 2 at 2.55 Å), 2 Zn at 2.55 Å and 4 Ca at 3.14 Å"}, "lowest_mixture_of_other_formulas": [{"formula": "CaAuSi", "space_group": "Imm2", "share_of_atoms": 0.5, "formation_energy_eV_per_atom": -0.744, "structure_is_from": "OQMD"}, {"formula": "Si", "share_of_atoms": 0.233}, {"formula": "CaAu6Zn6", "space_group": "Immm", "share_of_atoms": 0.144, "formation_energy_eV_per_atom": -0.368, "structure_is_from": "OQMD"}, {"formula": "Ca2Au6Zn3", "space_group": "R-3c", "share_of_atoms": 0.122, "formation_energy_eV_per_atom": -0.567, "structure_is_by_analogy": true}], "energy_above_that_mixture_meV_per_atom": 36}, "structure": {"cell": {"a": 4.135, "c": 10.843}, "sites": [["Ca", "2g", 0, 0.5, 0.2425], ["Au", "1a", 0, 0, 0], ["Au", "2g", 0, 0.5, 0.6373], ["Zn", "1b", 0.5, 0.5, 0], ["Si", "1c", 0.5, 0.5, 0.5], ["Si", "1d", 0, 0, 0.5], ["Si", "2g", 0, 0.5, 0.8626]], "relaxed_in": "r²SCAN", "before_relaxation": {"source": "a calculated one from the Alexandria database", "space_group": "P-4m2", "cell": {"a": 4.213, "c": 10.775}, "sites": [["Ca", "2g", 0, 0.5, 0.2435], ["Au", "1a", 0, 0, 0], ["Au", "2g", 0, 0.5, 0.6365], ["Zn", "1b", 0.5, 0.5, 0], ["Si", "1c", 0.5, 0.5, 0.5], ["Si", "1d", 0, 0, 0.5], ["Si", "2g", 0, 0.5, 0.8642]]}}, "notes_on_the_results": {"notes": ["No lower state came from starting with parallel spins."]}, "run_times": {"relaxation_and_ground_state": ["The learned potential PET-MAD, first guess at the structure, which DFT may not use (10 atoms): 11 s on 4 vCPUs (AMD EPYC).", "Our DFT code, r²SCAN single point, 5 runs (10 atoms): from 10 s (196 k-points, light settings) to 26 s (486 k-points) on 4 vCPUs, summing to 80 s.", "Our DFT code, r²SCAN relaxation (10 atoms, 196 k-points, 5 steps): 25 s on 4 vCPUs (AMD EPYC).", "Our DFT code, r²SCAN single point with band energies (10 atoms, 256 k-points, bands at 126 k-points): 14 s on 16 vCPUs (AMD EPYC).", "Our DFT code, r²SCAN single point with density of states (10 atoms, 147 k-points, 1,176-point k-mesh for the density of states): 19 s on 4 vCPUs (Intel Xeon).", "Our DFT code, r²SCAN+SOC single point with density of states (10 atoms, 147 k-points, 1,176-point k-mesh for the density of states): 39 s on 16 vCPUs (AMD EPYC).", "Together these used 23 vCPU-minutes."]}}